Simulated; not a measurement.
{"formula": "Ta5Si", "space_group": "Cmmm", "property": "surface energy and work function", "of": {"face": "(1 1 0)", "termination": "half a plane of Si, with Ta at 0.68 Å beneath it as cut"}, "method": {"name": "r²SCAN on a slab", "program": "dft", "known_error": "In our r²SCAN tests, work functions were 0.2 eV too low on average and up to 0.7 (37 faces of 16 crystals), and five elements' mean surface energies within 21% of measurement; compounds' are untested."}, "notes": ["The surface stress is rough: in our test on one face of a metal, it went from 0.8 to 1.9 N/m with the mesh and the thickness.", "The cut leaves half of one plane on each side, and a face that ends in a whole plane can have very different values.", "The cut breaks 32.6 Ta–Ta (2.82 to 3.25 Å) and 24.5 Ta–Si (2.77 to 3.09 Å) bonds per nm², for the two new faces together.", "The slab is bare and stoichiometric. A learned potential (PET-OMat) chose its cut and starting positions, from which r²SCAN relaxed it. A reconstruction may have been missed, and no other thickness was tried.", "The values leave out spin–orbit coupling."], "values": {"surface_energy_J_per_m2": 2.46, "work_function_eV": 4.34, "tensile_surface_stress_averaged_over_directions_N_per_m": 4.4, "outer_atoms_move_out_from_slab_middle_A": {"Si": -0.42}}, "structure": {"cell": {"a": 4.441, "b": 13.338, "c": 3.486}, "sites": [["Ta", "2a", 0, 0, 0], ["Ta", "4i", 0, 0.3383, 0], ["Ta", "4j", 0, 0.161, 0.5], ["Si", "2c", 0.5, 0, 0.5]], "relaxed_in": "r²SCAN", "starting_structure": "a guess, made by putting other elements into a known structure and scaling its cell", "slab": {"atoms": 48, "thickness_A": 16.9, "surface_cell": {"a": 6.97, "b": 7.03, "gamma": 90.0}}}, "ground_state": {"method": "r²SCAN", "program": "dft", "energy_above_hull_meV_per_atom": 163, "magnetic_order": "none"}, "notes_on_the_results": {"notes": ["Another cut of this face gives 2.57 J/m², as the mean of its two sides."]}, "run_times": {"this_property": ["The learned potential PET-OMat, first guess at the structure, which DFT may not use (6 atoms): 10 s on 4 vCPUs (AMD EPYC).", "The learned potential PET-OMat, screening and relaxations of candidate slabs, 3 runs (at most 112 atoms): from 33 s (1 face) to 2.2 min (13 faces) on 16 vCPUs (AMD EPYC), summing to 3.5 min.", "r²SCAN relaxation in a fixed cell, 5 runs (cell with vacuum): from 14 s (12 atoms, 99 k-points, 5 steps) to 1.9 min (60 atoms, 27 k-points, 6 steps) on 16 vCPUs (AMD EPYC), summing to 5.6 min.", "r²SCAN single point, 10 runs: from 10 s (12 atoms, 208 k-points, cell with vacuum) to 1.7 min (60 atoms, 65 k-points, cell with vacuum) on 16 vCPUs (AMD EPYC), summing to 6.7 min.", "Together these used 4.2 vCPU-hours.", "These runs were for 5 cuts of its faces together."]}}